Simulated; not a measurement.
{"formula": "CsPbI2F", "space_group": "P4/mmm", "property": "relaxed structure and formation energy", "method": {"name": "r²SCAN+rVV10", "program": "dft"}, "notes": ["A learned potential took the relaxation's first steps, and DFT finished it. No distortion of lower symmetry was looked for, except any that an order of spins or orbitals brings, so the crystal may be unstable against one.", "The values with spin–orbit coupling rest on a further run, with no atom moved. All the others leave it out. In our tests on four compounds of Pb, formation energies lay 0.12 eV per atom below measured enthalpies on average without the coupling, and 0.03 below with it.", "The hull is built from a list of measured and predicted phases of these elements, in the same method. Most of those were relaxed by a learned potential and then loosely by DFT, which in a few left the potential's cell as it was.", "Without spin–orbit coupling, which lowers free atoms of Tl, Pb, Bi and Po, the cohesive energy is too high.", "The formation energy is relative to bcc Cs, fcc Pb, solid I₂ and F₂ molecules.", "Our list of phases has no other structure of this formula, so none was compared.", "Without spin–orbit coupling, the gap in r²SCAN+rVV10 of a compound of Pb, Bi or Po can be far wider than the real one, as it is in PbTe and Bi₂Te₃.", "With spin–orbit coupling a gap in r²SCAN+rVV10 is usually too narrow, so it needn't be nearer the real one than the gap without."], "values": {"formation_energy_eV_per_atom": -1.655, "energy_above_hull_meV_per_atom": 82, "cohesive_energy_eV_per_atom": 3.19, "band_gap_eV": 1.89, "gap_is_direct": true, "least_direct_gap_eV": 1.89, "density_g_per_cm3": 5.22, "volume_Å3_per_atom": 39.03, "magnetic_order": "none", "formation_energy_with_spin_orbit_eV_per_atom": -1.592, "band_gap_with_spin_orbit_eV": 0.85, "least_direct_gap_with_spin_orbit_eV": 0.85, "dimensions_of_bonding": 3, "is_polar": false, "nearest_neighbours_Å": {"Pb–F": 2.35, "Pb–I": 3.22, "Cs–I": 3.99}, "neighbours": {"Cs": "8 I at 3.99 Å [CsI₈ cube]", "Pb": "2 F at 2.35 Å (180° apart) and 4 I at 3.22 Å [PbF₂I₄ octahedron]", "I": "2 Pb at 3.22 Å (180° apart) and 4 Cs at 3.99 Å", "F": "2 Pb at 2.35 Å (180° apart)"}, "lowest_mixture_of_other_formulas": [{"formula": "CsPbI3", "space_group": "Pnma", "share_of_atoms": 0.4, "formation_energy_eV_per_atom": -1.196, "structure_is_from": "the Materials Project"}, {"formula": "Pb3IF5", "space_group": "P4_2/mnm", "share_of_atoms": 0.36, "formation_energy_eV_per_atom": -2.295, "structure_is_by_analogy": true}, {"formula": "CsI", "space_group": "Pm-3m", "share_of_atoms": 0.24, "formation_energy_eV_per_atom": -1.802, "structure_is_from": "the Materials Project"}], "energy_above_that_mixture_meV_per_atom": 82}, "structure": {"cell": {"a": 6.443, "c": 4.7}, "sites": [["Cs", "1a", 0, 0, 0], ["Pb", "1d", 0.5, 0.5, 0.5], ["I", "2e", 0, 0.5, 0.5], ["F", "1c", 0.5, 0.5, 0]], "relaxed_in": "r²SCAN+rVV10", "before_relaxation": {"source": "a calculated one from the Alexandria database", "space_group": "P4/mmm", "cell": {"a": 6.555, "c": 4.797}, "sites": [["Cs", "1a", 0, 0, 0], ["Pb", "1d", 0.5, 0.5, 0.5], ["I", "2e", 0, 0.5, 0.5], ["F", "1c", 0.5, 0.5, 0]]}}, "notes_on_the_results": {"notes": ["Through its 4 I and 2 F, Pb shares corners with 6 Pb (Pb–F/I–Pb 180°). That count leaves out Cs.", "No moments survive from a start with parallel spins.", "The band gap is direct, at A."], "on_the_method": {"known_error": "On compounds with a large volume per atom in our tests, it missed measured formation enthalpies by 0.06 eV per atom and volumes by 1.7% on average. Its competing phases and elements may have used any of our builds. Put on one zero, their energies agreed within 0.13 meV per atom in nine of ten, but about one magnetic run in fifty ended in another state."}}, "run_times": {"relaxation_and_ground_state": ["The learned potential PET-MAD, first guess at the structure, which DFT may not use (5 atoms): 11 s on 4 vCPUs (AMD EPYC).", "r²SCAN+rVV10 single point, 2 runs (5 atoms): 6 s (45 k-points) and 9 s (48 k-points, spin-polarised) on 4 vCPUs (Intel Xeon).", "r²SCAN+rVV10 relaxation, 2 runs (5 atoms): 8 s (48 k-points, 5 steps) and 19 s (180 k-points, 4 steps) on 4 vCPUs (Intel Xeon).", "r²SCAN+rVV10 single point with band energies, 2 runs (5 atoms, 48 k-points): 10 s (bands at 11 k-points) and 14 s (bands at 61 k-points) on 4 vCPUs (Intel Xeon).", "r²SCAN+rVV10+SOC single point with band energies (5 atoms, 45 k-points, bands at 9 k-points): 14 s on 4 vCPUs (Intel Xeon).", "r²SCAN+rVV10+SOC single point with band energies (5 atoms, 45 k-points, with a search for the band edges over many further k-points): 9 s on 16 vCPUs (Intel Xeon).", "Together these used 8.5 vCPU-minutes."]}}